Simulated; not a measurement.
{"formula": "BaPd(PO4)2", "space_group": "C2/m", "property": "point defect", "of": {"defect": "Ba vacancy"}, "method": {"name": "r²SCAN supercell at one k-point, searched from several starting structures in PBEsol, corrected for its size, and set against HSE06's band edges", "program": "VASP 6.6.1, with our DFT code for the band edges and the permittivity, and pydefect 0.10.1 for the correction"}, "notes": ["Charges from +2 to −2 were calculated, in a supercell of 96 atoms whose images lie 10.6 Å apart. There, at one mean-value k-point, away from Γ, VASP relaxed 25 defect structures with PBEsol, and then, with r²SCAN, the best at each charge that the defect held. A relaxation stops, often at its first step in the second functional, once it is predicted to gain under 4 meV more in the first or 8 meV in the second, and that gain is counted. One that runs out of steps may have up to 50 meV left. The size correction (after Kumagai and Oba) uses a static permittivity of 7.2 to 12.8 by axis.", "Only the nearest neighbours are listed, so longer bonds may be left out. In such a compound of Pd, HSE06's gap may be too wide as well as too narrow, and the levels' depths err with it. The edges' error also passes into the formation energies of charged states, and of those with a shallow or localised carrier.", "The remaining notes are on the crystal's structure and ground state.", "In our tests on compounds of Rh, Ir, Pd, Pt or Au with oxygen or a halogen, the gap in r²SCAN was typically 30 to 50% narrower than HSE06's, which may itself be too wide."], "caution": "Some of these results are doubtful; see the notes after them.", "structure": {"cell": {"a": 7.972, "b": 5.216, "c": 7.779, "beta": 95.59}, "sites": [["Ba", "2a", 0, 0, 0], ["Pd", "2c", 0, 0, 0.5], ["P", "4i", 0.3747, 0, 0.6963], ["O", "4i", 0.2471, 0, 0.5371], ["O", "4i", 0.3152, 0, 0.8753], ["O", "8j", 0.0098, 0.2577, 0.3118]], "relaxed_in": "r²SCAN", "starting_structure": "a calculated one from the Open Quantum Materials Database"}, "values": {"host_band_gap_eV": 2.6, "stable_charges": null, "transition_levels": [{"charges": "-1/-2", "above_valence_band_eV": null, "below_conduction_band_eV": null}], "formation_energy_with_fermi_level_at_valence_band_top_eV": {"+1": 3.81, "-1": null, "-2": 4.82}, "formation_energy_with_fermi_level_in_mid_gap_eV": 2.22, "growth_for_these_energies": {"chemical_potentials_from_elements_at_0_K_eV": {"Ba": -8.95}, "in_equilibrium_with": ["solid BaPdP₂O₇ from the Materials Project", "solid PdP₂O₇ (structure by analogy)"]}, "opposite_growth": {"chemical_potentials_from_elements_at_0_K_eV": {"Ba": -8.46}, "in_equilibrium_with": ["solid BaPdP₂O₇ from the Materials Project", "solid PdO₂ (structure by analogy)", "solid Ba₂P₂O₇ from the Materials Project"], "adds_to_formation_energy_eV": 0.49}}, "ground_state": {"method": "r²SCAN", "program": "our DFT code", "energy_above_hull_meV_per_atom": 2, "magnetic_order": "none"}, "notes_on_the_results": {"notes": ["Aligned by the mean electrostatic potential, HSE06's valence-band top lies 1.03 eV below r²SCAN's, and its conduction-band bottom 0.32 eV above r²SCAN's, whose gap is 1.25 eV with the supercell's settings. Unless it is said below, a deep level stays put while those edges move, so its depth changes by that edge's shift.", "At a charge of −2, its 10 nearest O (at first 2.77 to 3.10 Å away) move by up to 0.2 Å outwards and 0.1 Å inwards. At a charge of +1, with one unpaired electron and 85% of the atoms' spin on two O, one O atom nearby moves 1.7 Å away from the site, and then has 1 P at 1.48 Å, while 3 other O atoms move 0.9 to 1.5 Å, and two O have formed a bond of 1.27 Å.", "By these energies the crystal can't form from O₂ at 1000 K and 1 bar (−1.10 eV for O), so the growth that needs the least of that gas is taken, whether or not it is the best.", "At a charge of +2 at least one starting structure didn't settle, or rearranged the whole cell, and is left out. At a charge of 0 or above, the vacancy's holes can bond the anions around it in many ways. So further starting structures brought those anions together, or moved one towards the empty site. The most promising new structures, if any, were also relaxed in r²SCAN, and count where it finds them clearly lower. A still lower one isn't ruled out.", "These further numbers aren't settled. By r²SCAN's own states, at +2, +1, 0 and −2, (+1/−2) lies 0.34 eV above the valence-band top. At a charge of −1 the search for a trapped hole found one that is bound by 0.90 eV, but only 22% of it lies on its leading atom. The distortion that traps the hole costs 0.35 eV, so that its light would peak at 1.35 eV.", "Whether a charge more positive than −1 is stable isn't known, since that turns on an energy that this method can't give.", "These numbers aren't settled, and are only for information. The charges that came out stable are +1 and −2. With the Fermi level at the valence-band top, the formation energy came out at 4.10 eV at a charge of +2 and 4.57 eV or less at −1. A bound isn't a run's energy, but that of the next charge with a weakly bound carrier added. Counted from the valence-band top, the runs put the level (+1/−2) at 0.34 eV.", "With the Fermi level less than 0.19 eV below the conduction-band bottom its energy is below zero, so it would form until it had pushed the Fermi level back."], "on_the_method": {"known_error": "This sort of defect wasn't checked systematically, but donors' levels deeper than 0.1 eV were 0.4 eV from measured ones on average, and anion vacancies' 0.6 eV; formation energies were 0.5 eV off for Schottky and Frenkel pairs, nearly all in halides, and a like calculation of neutral oxygen vacancies was 0.8 eV off."}}, "run_times": {"this_property": ["Our DFT code, r²SCAN single point (12 atoms, 64 k-points): 9 s on 4 vCPUs (Intel Xeon).", "Our DFT code, HSE06 single point with band energies (12 atoms, 108 k-points, bands at 9 k-points): 4.3 min on 16 vCPUs (Intel Xeon).", "Our DFT code, r²SCAN single point with band energies (12 atoms, 108 k-points, bands at 4 k-points): 15 s on 4 vCPUs (Intel Xeon).", "Our DFT code, r²SCAN DFPT Γ-point phonons, permittivity and Born charges with their ground state (12 atoms, 96 k-points, further k-points of its own for the field's response): 31 s on 16 vCPUs (Intel Xeon).", "pydefect, finite-size charge corrections, 25 runs: 2 to 4 s each on 4 vCPUs, summing to 71 s.", "Its runs, timed or not, include those on the perfect crystal, and any on an element, but not those behind its hull of competing phases."]}}